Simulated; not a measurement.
{"formula": "KFe(CO)3(CN)3", "space_group": "R-3", "property": "phonon spectrum", "method": {"name": "harmonic phonons by finite displacements in r²SCAN+rVV10", "program": "The DFT code for the forces and phonopy 4.13 for the dynamical matrices, with our own scripts for the force constants, their interpolation and the sums", "known_error": "In our tests of r²SCAN on insulators without moments, the highest optical frequency at Γ, without any longitudinal shift, was typically 1.3% from the measured one (91 crystals) and the entropy at 298 K 1.2% (62), with nine in ten within about 6 and 4%, but one soft polar mode was 30% too low. Those tests had phonopy's usual interpolation, and not this one, which hasn't been tested against measurement. It's least sure for the softest sound waves, which it can make too stiff or too soft, and so for the displacements, above all in layers, chains or molecules."}, "notes": ["The force constants are from frozen waves at 4 distinct wavevectors, on a superlattice that is at least 13 Å across. One further wave was calculated apart, and the interpolation doesn't use it.", "The LO–TO splitting is from Born charges and ε∞ found by perturbation theory with r²SCAN.", "The sums over the modes are given whether or not the crystal survives to each temperature, and leave out anharmonicity and thermal expansion.", "An instability between the calculated wavevectors could be missed, as could a weak one to a uniform strain.", "The Debye temperature is that of a Debye spectrum with the same mean frequency, and can lie far from the usual one, which rests on the sound waves.", "Wavevectors q are in the reciprocal axes of the conventional cell.", "The remaining notes are on the crystal's structure and ground state.", "The gap in r²SCAN+rVV10 is typically 20 to 30% too narrow, by our tests."], "caution": "Some of these results are doubtful; see the notes after them.", "structure": {"cell": {"a": 6.718, "c": 36.778}, "sites": [["K", "6c", 0, 0, 0.1674], ["Fe", "6c", 0, 0, 0.4011], ["C", "18f", 0.0044, 0.2278, 0.5671], ["C", "18f", 0.0118, 0.2384, 0.3768], ["O", "18f", 0.0229, 0.3957, 0.3633], ["N", "18f", 0.0043, 0.3647, 0.5479]], "relaxed_in": "r²SCAN+rVV10", "starting_structure": "a measured one from the Crystallography Open Database"}, "values": {"has_imaginary_modes": null, "highest_frequency_cm-1": 2231, "optical_frequencies_at_gamma_cm-1": [45, 45, 55, 55, 62, 62, 62, 64, 84, 87, 87, 89, 97, 97, 98, 100, 100, 109, 109, 127, 130, 130, 130, 135, 146, 146, 179, 187, 187, 187, 198, 198, 200, 342, 342, 342, 342, 349, 350, 428, 428, 430, 430, 435, 437, 445, 445, 454, 454, 454, 454, 488, 488, 490, 490, 511, 512, 525, 527, 561, 561, 561, 561, 650, 650, 651, 651, 676, 687, 2080, 2080, 2082, 2082, 2140, 2156, 2214, 2214, 2214, 2214, 2230, 2230], "frequencies_at_zone_boundary_cm-1": {"q = (0, 1/2, 1)": [22, 35, 39, 41, 41, 50, 55, 56, 61, 67, 68, 70, 73, 85, 90, 95, 97, 104, 104, 107, 110, 115, 124, 130, 133, 135, 135, 148, 149, 161, 167, 178, 199, 201, 208, 212, 342, 342, 342, 343, 346, 347, 428, 429, 429, 430, 434, 434, 445, 445, 454, 454, 454, 455, 488, 489, 489, 490, 510, 510, 524, 525, 560, 561, 562, 562, 651, 655, 660, 663, 676, 678, 2081, 2086, 2101, 2110, 2139, 2140, 2214, 2214, 2214, 2216, 2230, 2231], "q = (0, 0, 3/2)": [27, 27, 35, 35, 43, 47, 47, 55, 58, 67, 67, 78, 80, 88, 88, 93, 93, 102, 102, 111, 115, 115, 125, 125, 129, 130, 133, 147, 147, 179, 187, 187, 198, 198, 200, 203, 342, 342, 342, 342, 348, 351, 429, 429, 429, 429, 437, 439, 445, 446, 454, 454, 454, 454, 488, 488, 490, 490, 511, 512, 525, 527, 560, 560, 561, 561, 650, 650, 651, 651, 687, 689, 2080, 2080, 2082, 2082, 2156, 2158, 2214, 2214, 2214, 2214, 2230, 2230], "q = (1/2, 0, 1/2)": [35, 36, 41, 41, 43, 47, 53, 59, 61, 63, 65, 67, 73, 81, 92, 94, 98, 101, 106, 110, 115, 116, 123, 129, 133, 134, 136, 147, 149, 162, 167, 178, 199, 201, 208, 212, 342, 342, 342, 343, 346, 347, 429, 429, 429, 430, 434, 434, 445, 445, 454, 454, 454, 455, 488, 489, 489, 490, 510, 510, 525, 525, 560, 561, 562, 562, 651, 655, 659, 663, 676, 679, 2081, 2086, 2101, 2110, 2137, 2141, 2214, 2214, 2215, 2216, 2230, 2230]}, "dispersion_cm-1": {"(ζ, 0, 0)": {"ζ = 0": [0, 0, 0, 45, 45, 55, 55, 62, 62, 63, 64, 84, 87, 89, 93, 97, 98, 98, 100, 100, 109, 109, 127, 130, 130, 130, 135, 146, 146, 179, 187, 187, 187, 198, 200, 207, 342, 342, 342, 342, 349, 350, 428, 430, 430, 431, 435, 437, 445, 445, 454, 454, 454, 454, 488, 488, 490, 490, 511, 512, 525, 527, 561, 561, 561, 561, 650, 651, 651, 664, 676, 687, 2080, 2082, 2082, 2108, 2140, 2156, 2214, 2214, 2214, 2216, 2230, 2230], "ζ = 3/4*": [19, 26, 33, 42, 46, 52, 53, 56, 59, 64, 67, 72, 81, 92, 92, 93, 97, 103, 103, 105, 110, 113, 123, 127, 129, 133, 133, 144, 153, 175, 178, 185, 193, 195, 207, 208, 342, 342, 343, 343, 348, 349, 428, 429, 429, 430, 435, 436, 445, 446, 454, 454, 454, 454, 488, 489, 489, 490, 510, 511, 525, 526, 560, 561, 562, 562, 650, 653, 655, 660, 680, 683, 2080, 2084, 2091, 2105, 2143, 2148, 2214, 2214, 2214, 2216, 2230, 2230], "ζ = 3/2": [22, 35, 39, 41, 41, 50, 55, 56, 61, 67, 68, 70, 73, 85, 90, 95, 97, 104, 104, 107, 110, 115, 124, 130, 133, 135, 135, 148, 149, 161, 167, 178, 199, 201, 208, 212, 342, 342, 342, 343, 346, 347, 428, 429, 429, 430, 434, 434, 445, 445, 454, 454, 454, 455, 488, 489, 489, 490, 510, 510, 524, 525, 560, 561, 562, 562, 651, 655, 660, 663, 676, 678, 2081, 2086, 2101, 2110, 2139, 2140, 2214, 2214, 2214, 2216, 2230, 2231]}, "(ζ, ζ, 0)": {"ζ = 0": [0, 0, 0, 45, 45, 55, 55, 62, 62, 63, 64, 84, 87, 89, 93, 97, 98, 98, 100, 100, 109, 109, 127, 130, 130, 130, 135, 146, 146, 179, 187, 187, 187, 198, 200, 207, 342, 342, 342, 342, 349, 350, 428, 430, 430, 431, 435, 437, 445, 445, 454, 454, 454, 454, 488, 488, 490, 490, 511, 512, 525, 527, 561, 561, 561, 561, 650, 651, 651, 664, 676, 687, 2080, 2082, 2082, 2108, 2140, 2156, 2214, 2214, 2214, 2216, 2230, 2230], "ζ = 1/3*": [21, 31, 37, 39, 47, 49, 51, 54, 63, 66, 71, 71, 75, 87, 88, 93, 101, 102, 105, 108, 112, 114, 121, 130, 135, 137, 139, 148, 148, 151, 167, 184, 200, 200, 210, 210, 342, 342, 343, 343, 346, 347, 428, 429, 429, 429, 433, 434, 445, 445, 454, 454, 454, 455, 489, 489, 489, 489, 510, 510, 525, 525, 561, 562, 562, 562, 655, 657, 657, 662, 676, 677, 2081, 2098, 2098, 2104, 2138, 2140, 2214, 2214, 2216, 2216, 2230, 2230], "ζ = 1/2": [22, 35, 39, 41, 41, 50, 55, 56, 61, 67, 68, 70, 73, 85, 90, 95, 97, 104, 104, 107, 110, 115, 124, 130, 133, 135, 135, 148, 149, 161, 167, 178, 199, 201, 208, 212, 342, 342, 342, 343, 346, 347, 428, 429, 429, 430, 434, 434, 445, 445, 454, 454, 454, 455, 488, 489, 489, 490, 510, 510, 524, 525, 560, 561, 562, 562, 651, 655, 660, 663, 676, 678, 2081, 2086, 2101, 2110, 2139, 2140, 2214, 2214, 2214, 2216, 2230, 2231]}, "(0, 0, ζ)": {"ζ = 0": [0, 0, 0, 45, 45, 55, 55, 62, 62, 62, 64, 84, 87, 87, 89, 97, 97, 98, 100, 100, 109, 109, 128, 130, 130, 130, 135, 146, 146, 179, 187, 187, 198, 198, 200, 203, 342, 342, 342, 342, 349, 350, 428, 428, 430, 430, 437, 439, 445, 446, 454, 454, 454, 454, 488, 488, 490, 490, 511, 512, 525, 527, 561, 561, 561, 561, 650, 650, 651, 651, 687, 689, 2080, 2080, 2082, 2082, 2156, 2159, 2214, 2214, 2214, 2214, 2230, 2230], "ζ = 3/4*": [15, 15, 25, 44, 44, 48, 48, 57, 66, 66, 71, 73, 84, 87, 87, 95, 95, 102, 102, 106, 111, 111, 128, 128, 128, 130, 134, 147, 147, 179, 187, 187, 198, 198, 200, 203, 342, 342, 342, 342, 348, 351, 429, 429, 429, 429, 437, 439, 445, 446, 454, 454, 454, 454, 488, 488, 490, 490, 511, 512, 525, 527, 561, 561, 561, 561, 649, 649, 651, 651, 687, 689, 2080, 2080, 2082, 2082, 2156, 2159, 2214, 2214, 2214, 2214, 2230, 2230], "ζ = 3/2": [27, 27, 35, 35, 43, 47, 47, 55, 58, 67, 67, 78, 80, 88, 88, 93, 93, 102, 102, 111, 115, 115, 125, 125, 129, 130, 133, 147, 147, 179, 187, 187, 198, 198, 200, 203, 342, 342, 342, 342, 348, 351, 429, 429, 429, 429, 437, 439, 445, 446, 454, 454, 454, 454, 488, 488, 490, 490, 511, 512, 525, 527, 560, 560, 561, 561, 650, 650, 651, 651, 687, 689, 2080, 2080, 2082, 2082, 2156, 2158, 2214, 2214, 2214, 2214, 2230, 2230]}}, "density_of_states": {"bin_width_cm-1": 200, "percent_of_modes": [40, 10, 29, 7, 0, 0, 0, 0, 0, 0, 7, 7]}, "mean_frequency_cm-1": 565, "mean_frequency_by_element_cm-1": {"K": 128, "Fe": 374, "C": 751, "O": 457, "N": 509}, "debye_temperature_of_the_mean_frequency_K": 1084, "widest_gap_cm-1": 1390, "branch_groups": [{"branches": 36, "range_cm-1": [0, 213], "kinetic_energy_percent": {"O": 31, "N": 29, "K": 17, "C": 15}}, {"branches": 6, "range_cm-1": [342, 351], "kinetic_energy_percent": {"C": 72, "N": 21}}, {"branches": 8, "range_cm-1": [428, 446], "kinetic_energy_percent": {"C": 48, "N": 33, "O": 17}}, {"branches": 4, "range_cm-1": [453, 455], "kinetic_energy_percent": {"C": 75, "O": 13}}, {"branches": 4, "range_cm-1": [488, 490], "kinetic_energy_percent": {"C": 60, "O": 22, "Fe": 14}}, {"branches": 2, "range_cm-1": [510, 512], "kinetic_energy_percent": {"C": 87, "O": 11}}, {"branches": 2, "range_cm-1": [524, 527], "kinetic_energy_percent": {"C": 71, "Fe": 12}}, {"branches": 4, "range_cm-1": [560, 562], "kinetic_energy_percent": {"C": 86}}, {"branches": 4, "range_cm-1": [649, 664], "kinetic_energy_percent": {"C": 56, "Fe": 36}}, {"branches": 2, "range_cm-1": [675, 689], "kinetic_energy_percent": {"C": 56, "Fe": 36}}, {"branches": 4, "range_cm-1": [2079, 2111], "kinetic_energy_percent": {"C": 59, "O": 41}}, {"branches": 2, "range_cm-1": [2137, 2159], "kinetic_energy_percent": {"C": 60, "O": 37}}, {"branches": 4, "range_cm-1": [2214, 2217], "kinetic_energy_percent": {"C": 57, "N": 43}}, {"branches": 2, "range_cm-1": [2230, 2231], "kinetic_energy_percent": {"C": 57, "N": 39}}], "zero_point_energy_meV_per_atom": 105.1, "vibrational_free_energy_meV_per_atom": {"50 K": 104, "100 K": 101, "200 K": 87, "298 K": 67, "600 K": -29, "1000 K": -206}, "vibrational_entropy_J_per_K_mol_atoms": {"50 K": 3.8, "100 K": 8.9, "200 K": 17.0, "298 K": 23.4, "600 K": 36.7, "1000 K": 47.8}, "isochoric_heat_capacity_J_per_K_mol_atoms": {"50 K": 5.5, "100 K": 9.3, "200 K": 14.4, "298 K": 17.3, "600 K": 20.7, "1000 K": 22.6}, "isochoric_specific_heat_at_298_K_J_per_g_K": 0.941, "mean_on_site_force_constant_N_per_m": {"K": 47, "Fe": 700, "C": 757, "O": 625, "N": 637}, "rms_displacement_along_one_axis_at_298_K_Å": null, "rms_displacement_along_one_axis_at_0_K_Å": null, "rms_displacement_by_axis_at_298_K_Å": null}, "ground_state": {"method": "r²SCAN+rVV10", "program": "dft", "energy_above_hull_meV_per_atom": 385, "magnetic_order": "none"}, "notes_on_the_results": {"notes": ["For the interpolation, each force constant, apart from the dipoles' part, which is summed by Ewald's method, is shared among its pair's periodic images, with weights that fall as the seventh power of their distance, and the shares are then adjusted to meet Born and Huang's conditions of rotational invariance and zero stress. That leaves the modes at the superlattice's own wavevectors as they were calculated.", "Calculated apart, the lowest mode is 14 cm⁻¹ at q = (1/6, 0, 2/3), where the interpolation gives 14.", "The optical frequencies at Γ are without the shift of the longitudinal modes, which takes none above the highest.", "The zone's boundary is listed only where a wave doubles the cell. The softest mode there has 36% of its kinetic energy on O, 26% on C, 17% on Fe, 12% on K and 10% on N. O moves furthest.", "A mode at Γ or on the zone's boundary is too soft, beside the calculation's noise, to be sure of its frequency or that it's real, so the displacements are unsettled and may be far off, and the sums at 50 to 200 K are less sure than the rest.", "The dispersion's lines are in the reciprocal axes of the conventional cell, and run from Γ up to the wave that doubles the primitive cell. A point with * is interpolated, which is least sure for the lowest branches, and can make a real mode imaginary, or an imaginary one real. At ζ = 0 the longitudinal modes have their shift for that direction.", "The remaining notes are on the crystal's structure and ground state.", "Its volume ends 7% smaller than in the measured structure from which it began. The calculation leaves out thermal and zero-point expansion."]}, "run_times": {"this_property": ["r²SCAN+rVV10 single point (28 atoms, 32 k-points): 22 s on 4 vCPUs (Intel Xeon).", "r²SCAN+rVV10 single point, 169 runs: from 9 s (28 atoms, 32 k-points) to 2.3 min (168 atoms, 6 k-points) on 16 vCPUs, summing to 2.1 h.", "r²SCAN DFPT permittivity and Born charges with their ground state (28 atoms, 25 k-points, further k-points of its own for the field's response): 32 s on 16 vCPUs (Intel Xeon).", "phonopy, phonon spectrum and thermal properties from given force constants (28 atoms): 8 s on 4 vCPUs (AMD EPYC).", "phonopy, phonon spectrum and thermal properties from given force constants (28 atoms): 1.8 min on 1 vCPU (Intel Xeon).", "phonopy, phonon density of states from given force constants (28 atoms): 36 s on 1 vCPU (Intel Xeon).", "phonopy, phonon dispersion from given force constants (28 atoms): 2 s on 1 vCPU (Intel Xeon).", "Together these used 34 vCPU-hours."]}}